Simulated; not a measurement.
{"formula": "CrFe3As4", "space_group": "Pm", "property": "altermagnetism and spin splitting", "method": {"name": "r²SCAN", "program": "dft", "known_error": "Its classing of a given order agreed with a second analysis for all 137 antiferromagnets in our tests, so it is as sure as the calculated order and structure."}, "notes": ["The remaining notes are on the crystal's structure and ground state.", "r²SCAN puts the magnetic metals Cr, Fe and Co too low in energy beside many of their compounds, so one that has been made can seem unstable, most of all where that element is among its competing phases.", "r²SCAN can give a metal moments that are too large, or that the real one lacks, and can choose the wrong order."], "caution": "The crystal's structure or ground state is in some doubt; see the notes after the results.", "structure": {"cell": {"a": 5.532, "b": 3.465, "c": 6.203, "beta": 89.55}, "sites": [["Cr", "1a", 0, 0, 0], ["Fe", "1a", 0.4987, 0, 0.9193], ["Fe", "1b", 0.488, 0.5, 0.5073], ["Fe", "1b", 0.9912, 0.5, 0.4128], ["As", "1a", 0.2012, 0, 0.6312], ["As", "1a", 0.7047, 0, 0.2942], ["As", "1b", 0.2939, 0.5, 0.14], ["As", "1b", 0.7827, 0.5, 0.7858]], "relaxed_in": "r²SCAN", "starting_structure": "a calculated one from the Materials Project"}, "values": {"is_altermagnet": false, "largest_spin_moment_within_a_sphere_μB": 2.58}, "ground_state": {"method": "r²SCAN", "program": "dft", "energy_above_hull_meV_per_atom": 49, "magnetic_order": "antiferromagnetic"}, "notes_on_the_results": {"notes": ["In the calculated order, spins are opposed in all of the Fe2–Fe3 pairs at 2.81 Å and in none of the Cr–Fe1 pairs at 2.82 Å. An element's sites are numbered as they come in the structure. The real crystal's pattern can be another.", "It isn't an altermagnet, since a translation takes one spin's atoms to the other's, which makes the two spins' bands the same at every k-point. None of the orders that were searched is one.", "The remaining notes are on the crystal's structure and ground state.", "Against the structure on which the magnetic orders were first compared, the lowest one's relaxation strains the crystal by up to 2.0% and shifts atoms by up to 0.11 Å."]}}